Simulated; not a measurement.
{"formula": "Ti2SnC", "space_group": "P6_3/mmc", "property": "plasma frequency and Fermi velocity", "method": {"name": "r²SCAN", "program": "The DFT code and BoltzTraP2 26.3.1", "known_error": "In our tests on 28 metals, its plasma frequencies missed the measured ones by 13% in the median and were mostly too high, most of all in the magnets Fe and FeSn, at 1.7 and 2.6 times the measured."}, "notes": ["BoltzTraP2 interpolated the bands from 2400 irreducible k-points. The sums over the Fermi surface are at 300 K, without spin–orbit coupling. The plasma frequency is Drude's, unscreened. All electrons are taken to have one mean free path λ, which isn't calculated. Correlations that make electrons heavier are left out."], "structure": {"cell": {"a": 3.164, "c": 13.738}, "sites": [["Ti", "4f", "1/3", "2/3", 0.5809], ["Sn", "2c", "1/3", "2/3", 0.25], ["C", "2a", 0, 0, 0]], "relaxed_in": "r²SCAN", "starting_structure": "a calculated one from the Materials Project"}, "values": {"plasma_frequency_eV": 4.68, "rms_fermi_velocity_1e5_m_per_s": 5.51, "resistivity_times_mean_free_path_1e-16_ohm_m2": 13.1, "lowest_plasma_frequency_eV": 3.47, "highest_plasma_frequency_eV": 5.18, "resistivity_times_mean_free_path_along_best_axis_1e-16_ohm_m2": 10.4, "resistivity_times_mean_free_path_along_worst_axis_1e-16_ohm_m2": 26.5}, "ground_state": {"method": "r²SCAN", "program": "dft", "energy_above_hull_meV_per_atom": 0, "magnetic_order": "none"}, "notes_on_the_results": {"notes": ["The plasma frequency is 5.18 eV in the ab plane and 3.47 along c, with a root mean square of 4.68.", "The resistivity times λ is 10.4 × 10⁻¹⁶ Ω m² in the ab plane and 26.5 along c, with a harmonic mean of 13.1."]}, "run_times": {"this_property": ["r²SCAN single point with band energies, 2 runs (8 atoms, 441 k-points): 7 s (bands at 81 k-points) and 10 s (bands at 144 k-points) on 4 vCPUs (AMD EPYC).", "r²SCAN single point with band energies, 8 runs (8 atoms, 441 k-points): from 6 s (bands at 320 k-points) to 15 s (bands at 1,200 k-points) on 16 vCPUs (AMD EPYC), summing to 78 s.", "BoltzTraP2, band interpolation and Boltzmann transport, 5 runs (8 atoms, 7 bands): from 11 s (81 irreducible k-points) to 48 s (2,400 irreducible k-points) on 4 vCPUs (Intel Xeon), summing to 97 s.", "Together these used 28 vCPU-minutes."]}}